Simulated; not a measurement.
{"material": "amorphous Ti₀.₈Mg₀.₂O₁.₈ on GaN", "family": "amorphous insulators on GaN and silicon carbide", "design": {"channel": "GaN", "host": "Ti", "guest": "Mg", "share": 0.2, "nitrogen": 0}, "what": "one periodic stack of amorphous Ti₀.₈Mg₀.₂O₁.₈ and GaN(0001), with two interfaces", "formula": "Ga120Mg8Ti32H18N120O81", "method": "Quenched from the melt with the learned potential PET-MAD, and partly relaxed in r²SCAN with the channel's inner planes held. The barriers use this stack's line-up, HSE06 edges for the channel, and dielectric-dependent PBE0 edges for the vibrating glass. The channel is two mirrored halves, whose backs are capped with hydrogen and face each other across a gap.", "check_against_measurements": {"summary": "Barriers for holes were compared with 18 photoemission values from three groups, mostly of simple oxides on GaN. A change of insulator within one group's values was 0.63 eV off, against 1.03 eV for predicting no change, but among the metal oxides alone it was hardly better than predicting no change. Barriers for electrons failed the same check (1.6 eV off, no better than no change), and oxynitrides, the interface's own dipole and the other properties are unchecked.", "properties": {"barrier for holes": {"bar": "missed, with an error in a change of 0.63 eV, where 0.5 was allowed and predicting no change gives 1.03", "least_change_taken_as_resolved": "0.65 eV"}}, "failed": {"barrier for electrons": "an error in a change of 1.63 eV, against a bar of 0.50 and 1.60 for predicting no change"}}, "known_limit": "Against 12 measured cases on GaN and SiC, ten of this method's conduction edges were within about 0.8 eV, as often high as low. MgO's was about 3 eV too low, and that of an oxide of Al and Ti 1.5 eV too high. So a change in the barrier for electrons between insulators was no better than predicting none.", "caveats": ["By our own rule, a cell is partly crystallised if its cations' strongest Bragg peak is over half a perfect crystal's. Glassy ones have 0.15 to 0.4 of it, and some lie between.", "The hybrid's gaps of these glasses can miss those of real films by about 2 eV either way. Silica's is 9.9 eV against a measured 8.9 (Afanas'ev and Stesmans, 2000), and MgO's barriers on GaN are 2.3 eV for holes and 0.1 for electrons, against a measured 1.2 and 2.8 (Supardan and colleagues, 2019)."], "against_photoemission": "This very pair wasn't compared. In the check's TiO₂ on GaN, the insulator's conduction edge over the channel's valence edge is 0.53 eV above one group's measured value, and the barrier for holes is 0.34 eV above one group's measured value. This design may miss by another amount.", "quench_ps": 13.8, "partly_crystallised": false, "strongest_bragg_peak_of_the_cations": 0.254, "barriers_ev": {"electrons": 0.912, "holes": 0.882}, "r2scan_gap_at_one_k_point_ev": 2.373, "largest_force_left_ev_angstrom": 0.1, "structure_from_learned_potential": {"lattice_angstrom": [[9.567, 5.524, 0.0], [-9.567, 5.524, 0.0], [0.0, 0.0, 46.236]], "sites_fractional": [["Ga", 0.9962, 0.4961, 0.604], ["Ga", 0.1675, 0.8321, 0.6057], ["Ga", 0.9976, 0.9979, 0.6067], ["Ga", 0.1632, 0.3289, 0.6087], ["Ga", 0.3336, 0.6675, 0.6049], ["Ga", 0.3315, 0.1638, 0.6065], ["Ga", 0.4991, 0.4961, 0.607], ["Ga", 0.6643, 0.8336, 0.6055], ["Ga", 0.4991, 0.9977, 0.6054], ["Ga", 0.6621, 0.3297, 0.6055], ["Ga", 0.8354, 0.6635, 0.608], ["Ga", 0.8325, 0.1649, 0.6061], ["N", 0.1655, 0.6647, 0.5919], ["N", 0.3325, 0.9987, 0.5925], ["N", 0.1654, 0.1652, 0.5933], ["N", 0.3307, 0.4958, 0.5942], ["N", 0.4999, 0.8333, 0.591], ["N", 0.4957, 0.3296, 0.592], ["N", 0.6675, 0.6653, 0.5943], ["N", 0.8325, 0.999, 0.5923], ["N", 0.6662, 0.1646, 0.5922], ["N", 0.8281, 0.4963, 0.5921], ["N", 0.9994, 0.8319, 0.5931], ["N", 0.0005, 0.3303, 0.5927], ["Ga", 0.1669, 0.6668, 0.5501], ["Ga", 0.3333, 0.0001, 0.5504], ["Ga", 0.1666, 0.1668, 0.5511], ["Ga", 0.3327, 0.4986, 0.5512], ["Ga", 0.5004, 0.8338, 0.5497], ["Ga", 0.4993, 0.3326, 0.5503], ["Ga", 0.6671, 0.6664, 0.5513], ["Ga", 0.8335, 0.0001, 0.5505], ["Ga", 0.6668, 0.1664, 0.5504], ["Ga", 0.8322, 0.4997, 0.5503], ["Ga", 0.9997, 0.8332, 0.5509], ["Ga", 0.0005, 0.3325, 0.5506], ["N", 0.0, 0.5, 0.5368], ["N", 0.1667, 0.8333, 0.5368], ["N", 0.0, 0.0, 0.5368], ["N", 0.1667, 0.3333, 0.5368], ["N", 0.3333, 0.6667, 0.5368], ["N", 0.3333, 0.1667, 0.5368], ["N", 0.5, 0.5, 0.5368], ["N", 0.6667, 0.8333, 0.5368], ["N", 0.5, 0.0, 0.5368], ["N", 0.6667, 0.3333, 0.5368], ["N", 0.8333, 0.6667, 0.5368], ["N", 0.8333, 0.1667, 0.5368], ["Ga", 0.0, 0.5, 0.4945], ["Ga", 0.1667, 0.8333, 0.4945], ["Ga", 0.0, 0.0, 0.4945], ["Ga", 0.1667, 0.3333, 0.4945], ["Ga", 0.3333, 0.6667, 0.4945], ["Ga", 0.3333, 0.1667, 0.4945], ["Ga", 0.5, 0.5, 0.4945], ["Ga", 0.6667, 0.8333, 0.4945], ["Ga", 0.5, 0.0, 0.4945], ["Ga", 0.6667, 0.3333, 0.4945], ["Ga", 0.8333, 0.6667, 0.4945], ["Ga", 0.8333, 0.1667, 0.4945], ["N", 0.1667, 0.6667, 0.4806], ["N", 0.3333, 1.0, 0.4806], ["N", 0.1667, 0.1667, 0.4806], ["N", 0.3333, 0.5, 0.4806], ["N", 0.5, 0.8333, 0.4806], ["N", 0.5, 0.3333, 0.4806], ["N", 0.6667, 0.6667, 0.4806], ["N", 0.8333, 1.0, 0.4806], ["N", 0.6667, 0.1667, 0.4806], ["N", 0.8333, 0.5, 0.4806], ["N", 0.0, 0.8333, 0.4806], ["N", 1.0, 0.3333, 0.4806], ["Ga", 0.1667, 0.6667, 0.4383], ["Ga", 0.3333, 1.0, 0.4383], ["Ga", 0.1667, 0.1667, 0.4383], ["Ga", 0.3333, 0.5, 0.4383], ["Ga", 0.5, 0.8333, 0.4383], ["Ga", 0.5, 0.3333, 0.4383], ["Ga", 0.6667, 0.6667, 0.4383], ["Ga", 0.8333, 1.0, 0.4383], ["Ga", 0.6667, 0.1667, 0.4383], ["Ga", 0.8333, 0.5, 0.4383], ["Ga", 0.0, 0.8333, 0.4383], ["Ga", 1.0, 0.3333, 0.4383], ["N", 0.0, 0.5, 0.4245], ["N", 0.1667, 0.8333, 0.4245], ["N", 0.0, 0.0, 0.4245], ["N", 0.1667, 0.3333, 0.4245], ["N", 0.3333, 0.6667, 0.4245], ["N", 0.3333, 0.1667, 0.4245], ["N", 0.5, 0.5, 0.4245], ["N", 0.6667, 0.8333, 0.4245], ["N", 0.5, 0.0, 0.4245], ["N", 0.6667, 0.3333, 0.4245], ["N", 0.8333, 0.6667, 0.4245], ["N", 0.8333, 0.1667, 0.4245], ["Ga", 0.0, 0.5, 0.3821], ["Ga", 0.1667, 0.8333, 0.3821], ["Ga", 0.0, 0.0, 0.3821], ["Ga", 0.1667, 0.3333, 0.3821], ["Ga", 0.3333, 0.6667, 0.3821], ["Ga", 0.3333, 0.1667, 0.3821], ["Ga", 0.5, 0.5, 0.3821], ["Ga", 0.6667, 0.8333, 0.3821], ["Ga", 0.5, 0.0, 0.3821], ["Ga", 0.6667, 0.3333, 0.3821], ["Ga", 0.8333, 0.6667, 0.3821], ["Ga", 0.8333, 0.1667, 0.3821], ["N", 0.1667, 0.6667, 0.3683], ["N", 0.3333, 1.0, 0.3683], ["N", 0.1667, 0.1667, 0.3683], ["N", 0.3333, 0.5, 0.3683], ["N", 0.5, 0.8333, 0.3683], ["N", 0.5, 0.3333, 0.3683], ["N", 0.6667, 0.6667, 0.3683], ["N", 0.8333, 1.0, 0.3683], ["N", 0.6667, 0.1667, 0.3683], ["N", 0.8333, 0.5, 0.3683], ["N", 0.0, 0.8333, 0.3683], ["N", 1.0, 0.3333, 0.3683], ["H", 0.3333, 1.0, 0.3462], ["H", 0.1667, 0.1667, 0.3462], ["H", 0.3333, 0.5, 0.3462], ["H", 0.5, 0.8333, 0.3462], ["H", 0.6667, 0.6667, 0.3462], ["H", 0.6667, 0.1667, 0.3462], ["H", 0.8333, 0.5, 0.3462], ["H", 0.0, 0.8333, 0.3462], ["H", 1.0, 0.3333, 0.3462], ["Ga", 0.9975, 0.4986, 0.0014], ["Ga", 0.1639, 0.8338, 0.9977], ["Ga", 0.9958, 0.0012, 0.0032], ["Ga", 0.165, 0.3348, 0.0001], ["Ga", 0.3315, 0.6692, 0.9997], ["Ga", 0.3255, 0.1659, 0.9987], ["Ga", 0.5079, 0.5079, 0.9963], ["Ga", 0.6615, 0.8343, 0.0032], ["Ga", 0.4964, 0.0009, 0.999], ["Ga", 0.6644, 0.3325, 0.0001], ["Ga", 0.8345, 0.6666, 0.0028], ["Ga", 0.8267, 0.1658, 0.0002], ["N", 0.1654, 0.6688, 0.0138], ["N", 0.3296, 0.0004, 0.0123], ["N", 0.1642, 0.1697, 0.0149], ["N", 0.3364, 0.5025, 0.0119], ["N", 0.4939, 0.8349, 0.0147], ["N", 0.4955, 0.3347, 0.0116], ["N", 0.668, 0.67, 0.0146], ["N", 0.8284, 0.0007, 0.0153], ["N", 0.66, 0.1644, 0.0145], ["N", 0.8302, 0.4965, 0.0151], ["N", 0.0017, 0.8364, 0.0143], ["N", 0.997, 0.3311, 0.0138], ["Ga", 0.1671, 0.6677, 0.0559], ["Ga", 0.3329, 0.9999, 0.0552], ["Ga", 0.1673, 0.1677, 0.0565], ["Ga", 0.3347, 0.5006, 0.0551], ["Ga", 0.4985, 0.8339, 0.0565], ["Ga", 0.4992, 0.3339, 0.0549], ["Ga", 0.6662, 0.6663, 0.0565], ["Ga", 0.8327, 0.0005, 0.0569], ["Ga", 0.6655, 0.166, 0.0562], ["Ga", 0.8328, 0.4987, 0.0567], ["Ga", 0.0013, 0.8338, 0.0564], ["Ga", 0.9996, 0.3326, 0.0561], ["N", 0.0, 0.5, 0.07], ["N", 0.1667, 0.8333, 0.07], ["N", 0.0, 0.0, 0.07], ["N", 0.1667, 0.3333, 0.07], ["N", 0.3333, 0.6667, 0.07], ["N", 0.3333, 0.1667, 0.07], ["N", 0.5, 0.5, 0.07], ["N", 0.6667, 0.8333, 0.07], ["N", 0.5, 0.0, 0.07], ["N", 0.6667, 0.3333, 0.07], ["N", 0.8333, 0.6667, 0.07], ["N", 0.8333, 0.1667, 0.07], ["Ga", 0.0, 0.5, 0.1123], ["Ga", 0.1667, 0.8333, 0.1123], ["Ga", 0.0, 0.0, 0.1123], ["Ga", 0.1667, 0.3333, 0.1123], ["Ga", 0.3333, 0.6667, 0.1123], ["Ga", 0.3333, 0.1667, 0.1123], ["Ga", 0.5, 0.5, 0.1123], ["Ga", 0.6667, 0.8333, 0.1123], ["Ga", 0.5, 0.0, 0.1123], ["Ga", 0.6667, 0.3333, 0.1123], ["Ga", 0.8333, 0.6667, 0.1123], ["Ga", 0.8333, 0.1667, 0.1123], ["N", 0.1667, 0.6667, 0.1262], ["N", 0.3333, 1.0, 0.1262], ["N", 0.1667, 0.1667, 0.1262], ["N", 0.3333, 0.5, 0.1262], ["N", 0.5, 0.8333, 0.1262], ["N", 0.5, 0.3333, 0.1262], ["N", 0.6667, 0.6667, 0.1262], ["N", 0.8333, 1.0, 0.1262], ["N", 0.6667, 0.1667, 0.1262], ["N", 0.8333, 0.5, 0.1262], ["N", 0.0, 0.8333, 0.1262], ["N", 1.0, 0.3333, 0.1262], ["Ga", 0.1667, 0.6667, 0.1685], ["Ga", 0.3333, 1.0, 0.1685], ["Ga", 0.1667, 0.1667, 0.1685], ["Ga", 0.3333, 0.5, 0.1685], ["Ga", 0.5, 0.8333, 0.1685], ["Ga", 0.5, 0.3333, 0.1685], ["Ga", 0.6667, 0.6667, 0.1685], ["Ga", 0.8333, 1.0, 0.1685], ["Ga", 0.6667, 0.1667, 0.1685], ["Ga", 0.8333, 0.5, 0.1685], ["Ga", 0.0, 0.8333, 0.1685], ["Ga", 1.0, 0.3333, 0.1685], ["N", 0.0, 0.5, 0.1824], ["N", 0.1667, 0.8333, 0.1824], ["N", 0.0, 0.0, 0.1824], ["N", 0.1667, 0.3333, 0.1824], ["N", 0.3333, 0.6667, 0.1824], ["N", 0.3333, 0.1667, 0.1824], ["N", 0.5, 0.5, 0.1824], ["N", 0.6667, 0.8333, 0.1824], ["N", 0.5, 0.0, 0.1824], ["N", 0.6667, 0.3333, 0.1824], ["N", 0.8333, 0.6667, 0.1824], ["N", 0.8333, 0.1667, 0.1824], ["Ga", 0.0, 0.5, 0.2247], ["Ga", 0.1667, 0.8333, 0.2247], ["Ga", 0.0, 0.0, 0.2247], ["Ga", 0.1667, 0.3333, 0.2247], ["Ga", 0.3333, 0.6667, 0.2247], ["Ga", 0.3333, 0.1667, 0.2247], ["Ga", 0.5, 0.5, 0.2247], ["Ga", 0.6667, 0.8333, 0.2247], ["Ga", 0.5, 0.0, 0.2247], ["Ga", 0.6667, 0.3333, 0.2247], ["Ga", 0.8333, 0.6667, 0.2247], ["Ga", 0.8333, 0.1667, 0.2247], ["N", 0.1667, 0.6667, 0.2385], ["N", 0.3333, 1.0, 0.2385], ["N", 0.1667, 0.1667, 0.2385], ["N", 0.3333, 0.5, 0.2385], ["N", 0.5, 0.8333, 0.2385], ["N", 0.5, 0.3333, 0.2385], ["N", 0.6667, 0.6667, 0.2385], ["N", 0.8333, 1.0, 0.2385], ["N", 0.6667, 0.1667, 0.2385], ["N", 0.8333, 0.5, 0.2385], ["N", 0.0, 0.8333, 0.2385], ["N", 1.0, 0.3333, 0.2385], ["H", 0.3333, 1.0, 0.2606], ["H", 0.1667, 0.1667, 0.2606], ["H", 0.3333, 0.5, 0.2606], ["H", 0.5, 0.8333, 0.2606], ["H", 0.6667, 0.6667, 0.2606], ["H", 0.6667, 0.1667, 0.2606], ["H", 0.8333, 0.5, 0.2606], ["H", 0.0, 0.8333, 0.2606], ["H", 1.0, 0.3333, 0.2606], ["O", 0.8599, 0.6521, 0.9641], ["Ti", 0.8488, 0.1372, 0.8143], ["O", 0.7895, 0.0081, 0.7489], ["O", 0.6262, 0.2934, 0.6446], ["O", 0.3162, 0.1476, 0.6472], ["O", 0.4407, 0.5746, 0.8525], ["O", 0.4371, 0.3161, 0.8674], ["O", 0.5733, 0.5576, 0.9587], ["O", 0.9994, 0.685, 0.8636], ["O", 0.3458, 0.6829, 0.9592], ["O", 0.6483, 0.459, 0.6952], ["O", 0.7893, 0.142, 0.9613], ["Ti", 0.9684, 0.0774, 0.7384], ["Ti", 0.0124, 0.6485, 0.9417], ["Ti", 0.2727, 0.2767, 0.8848], ["O", 0.4919, 0.1712, 0.9144], ["O", 0.9435, 0.2927, 0.7912], ["O", 0.9589, 0.1361, 0.917], ["Mg", 0.644, 0.0368, 0.7297], ["Ti", 0.3599, 0.5637, 0.7718], ["O", 0.9144, 0.4776, 0.7392], ["Ti", 0.0363, 0.6641, 0.6635], ["O", 0.1927, 0.123, 0.9086], ["Ti", 0.6142, 0.5516, 0.778], ["O", 0.4805, 0.9905, 0.9567], ["O", 0.1147, 0.6059, 0.9129], ["Ti", 0.5103, 0.0101, 0.8252], ["Ti", 0.3582, 0.6571, 0.829], ["Mg", 0.3811, 0.4806, 0.713], ["O", 0.6651, 0.4502, 0.7539], ["Ti", 0.3504, 0.0042, 0.6724], ["O", 0.6694, 0.003, 0.9168], ["Ti", 0.4937, 0.8171, 0.6686], ["O", 0.3015, 0.6951, 0.7891], ["O", 0.6645, 0.0732, 0.8019], ["O", 0.3065, 0.4376, 0.9061], ["O", 0.258, 0.5381, 0.7367], ["O", 0.1964, 0.755, 0.7374], ["O", 0.7199, 0.23, 0.7432], ["Ti", 0.6796, 0.1767, 0.6678], ["O", 0.4475, 0.4809, 0.7521], ["O", 0.86, 0.1686, 0.8503], ["O", 0.8006, 0.3155, 0.6896], ["O", 0.8716, 0.6241, 0.9134], ["Mg", 0.9944, 0.3625, 0.6714], ["O", 0.1466, 0.818, 0.957], ["O", 0.4395, 0.6785, 0.6966], ["O", 0.2007, 0.0006, 0.6934], ["O", 0.9927, 0.4982, 0.6432], ["O", 0.6636, 0.8602, 0.645], ["Ti", 0.2622, 0.6703, 0.7117], ["Mg", 0.6503, 0.8952, 0.781], ["O", 0.4898, 0.9062, 0.7544], ["Ti", 0.4985, 0.8364, 0.9408], ["O", 0.1757, 0.8229, 0.646], ["O", 0.7205, 0.4353, 0.864], ["Ti", 0.7361, 0.3927, 0.7266], ["Ti", 0.3732, 0.3638, 0.8282], ["O", 0.7915, 0.7008, 0.7852], ["O", 0.0008, 0.2661, 0.7308], ["O", 0.6689, 0.0104, 0.6884], ["Ti", 0.8253, 0.9743, 0.6711], ["Ti", 0.1096, 0.872, 0.723], ["O", 0.3024, 0.4709, 0.8063], ["Ti", 0.5054, 0.3386, 0.6704], ["O", 0.6374, 0.8533, 0.9637], ["Ti", 0.1613, 0.7195, 0.8806], ["O", 0.5105, 0.465, 0.6459], ["Ti", 0.8131, 0.0018, 0.9387], ["Mg", 0.7887, 0.6601, 0.6847], ["O", 0.5417, 0.6913, 0.7826], ["Ti", 0.5906, 0.2667, 0.8805], ["Ti", 0.1254, 0.1619, 0.9429], ["O", 0.8281, 0.1755, 0.6464], ["O", 0.2362, 0.9745, 0.7564], ["Ti", 0.4723, 0.5885, 0.8911], ["O", 0.3178, 0.211, 0.8068], ["O", 0.3288, 0.3074, 0.6899], ["O", 0.6657, 0.3072, 0.961], ["O", 0.3614, 0.9715, 0.8026], ["O", 0.5489, 0.1325, 0.8545], ["O", 0.9786, 0.0271, 0.964], ["O", 0.1664, 0.333, 0.9591], ["Ti", 0.1612, 0.1685, 0.671], ["O", 0.7828, 0.8291, 0.6905], ["O", 0.2591, 0.8853, 0.8954], ["Ti", 0.3241, 0.856, 0.7695], ["O", 0.4938, 0.8423, 0.8329], ["O", 0.9867, 0.0089, 0.6463], ["O", 0.5494, 0.4604, 0.8108], ["O", 0.4935, 0.9974, 0.6457], ["O", 0.8725, 0.659, 0.6469], ["O", 0.9829, 0.9111, 0.7339], ["Ti", 0.6448, 0.1748, 0.9367], ["Ti", 0.8169, 0.6157, 0.8735], ["O", 0.0627, 0.9192, 0.8094], ["O", 0.798, 0.7348, 0.8477], ["O", 0.2331, 0.6501, 0.8523], ["O", 0.5011, 0.1558, 0.6889], ["O", 0.7951, 0.8294, 0.9284], ["O", 0.1393, 0.3007, 0.6495], ["O", 0.094, 0.1271, 0.7681], ["O", 0.0049, 0.1072, 0.6947], ["O", 0.823, 0.9568, 0.8073], ["O", 0.374, 0.7019, 0.6431], ["Mg", 0.1965, 0.5099, 0.9373], ["O", 0.7417, 0.2665, 0.9032], ["Ti", 0.9123, 0.3224, 0.7541], ["Ti", 0.1906, 0.0565, 0.787], ["Ti", 0.872, 0.8224, 0.8143], ["O", 0.123, 0.5694, 0.6878], ["O", 0.2663, 0.1333, 0.9604], ["O", 0.6354, 0.5892, 0.8981], ["Ti", 0.7298, 0.649, 0.9356], ["Mg", 0.8281, 0.1589, 0.8902], ["O", 0.3596, 0.8581, 0.6906], ["Mg", 0.2989, 0.0192, 0.9277], ["O", 0.2008, 0.2825, 0.8518], ["O", 0.0217, 0.5112, 0.9619], ["O", 0.9855, 0.7132, 0.698], ["O", 0.4676, 0.7342, 0.9069]]}, "structure_after_r2scan": {"lattice_angstrom": [[9.567, 5.524, 0.0], [-9.567, 5.524, 0.0], [0.0, 0.0, 46.236]], "sites_fractional": [["Ga", 0.999, 0.4977, 0.6039], ["Ga", 0.1701, 0.8328, 0.6062], ["Ga", 0.0002, 0.999, 0.607], ["Ga", 0.1662, 0.3302, 0.6087], ["Ga", 0.3369, 0.6686, 0.6053], ["Ga", 0.3335, 0.1636, 0.607], ["Ga", 0.5023, 0.4967, 0.6076], ["Ga", 0.6678, 0.8353, 0.6059], ["Ga", 0.5023, 0.9985, 0.6058], ["Ga", 0.6648, 0.3301, 0.6059], ["Ga", 0.8383, 0.6644, 0.6082], ["Ga", 0.8351, 0.1664, 0.6063], ["N", 0.1687, 0.6662, 0.5921], ["N", 0.3351, 0.9991, 0.5928], ["N", 0.168, 0.1662, 0.5935], ["N", 0.334, 0.4969, 0.5944], ["N", 0.5032, 0.8345, 0.5913], ["N", 0.4981, 0.3297, 0.5924], ["N", 0.6701, 0.6663, 0.5946], ["N", 0.8357, 0.0006, 0.5925], ["N", 0.6687, 0.1654, 0.5924], ["N", 0.8304, 0.4971, 0.5922], ["N", 0.0023, 0.8332, 0.5934], ["N", 0.0032, 0.3315, 0.5928], ["Ga", 0.1674, 0.6672, 0.5502], ["Ga", 0.3336, 0.0002, 0.5506], ["Ga", 0.1669, 0.1669, 0.5512], ["Ga", 0.3331, 0.4988, 0.5514], ["Ga", 0.5008, 0.834, 0.55], ["Ga", 0.4995, 0.3327, 0.5506], ["Ga", 0.6674, 0.6665, 0.5515], ["Ga", 0.8338, 0.0003, 0.5506], ["Ga", 0.667, 0.1665, 0.5505], ["Ga", 0.8322, 0.4998, 0.5504], ["Ga", 0.0001, 0.8334, 0.5511], ["Ga", 0.0008, 0.3326, 0.5506], ["N", 0.0, 0.5, 0.5368], ["N", 0.1667, 0.8333, 0.5368], ["N", 0.0, 0.0, 0.5368], ["N", 0.1667, 0.3333, 0.5368], ["N", 0.3333, 0.6667, 0.5368], ["N", 0.3333, 0.1667, 0.5368], ["N", 0.5, 0.5, 0.5368], ["N", 0.6667, 0.8333, 0.5368], ["N", 0.5, 0.0, 0.5368], ["N", 0.6667, 0.3333, 0.5368], ["N", 0.8333, 0.6667, 0.5368], ["N", 0.8333, 0.1667, 0.5368], ["Ga", 0.0, 0.5, 0.4945], ["Ga", 0.1667, 0.8333, 0.4945], ["Ga", 0.0, 0.0, 0.4945], ["Ga", 0.1667, 0.3333, 0.4945], ["Ga", 0.3333, 0.6667, 0.4945], ["Ga", 0.3333, 0.1667, 0.4945], ["Ga", 0.5, 0.5, 0.4945], ["Ga", 0.6667, 0.8333, 0.4945], ["Ga", 0.5, 0.0, 0.4945], ["Ga", 0.6667, 0.3333, 0.4945], ["Ga", 0.8333, 0.6667, 0.4945], ["Ga", 0.8333, 0.1667, 0.4945], ["N", 0.1667, 0.6667, 0.4806], ["N", 0.3333, 1.0, 0.4806], ["N", 0.1667, 0.1667, 0.4806], ["N", 0.3333, 0.5, 0.4806], ["N", 0.5, 0.8333, 0.4806], ["N", 0.5, 0.3333, 0.4806], ["N", 0.6667, 0.6667, 0.4806], ["N", 0.8333, 1.0, 0.4806], ["N", 0.6667, 0.1667, 0.4806], ["N", 0.8333, 0.5, 0.4806], ["N", 0.0, 0.8333, 0.4806], ["N", 1.0, 0.3333, 0.4806], ["Ga", 0.1667, 0.6667, 0.4383], ["Ga", 0.3333, 1.0, 0.4383], ["Ga", 0.1667, 0.1667, 0.4383], ["Ga", 0.3333, 0.5, 0.4383], ["Ga", 0.5, 0.8333, 0.4383], ["Ga", 0.5, 0.3333, 0.4383], ["Ga", 0.6667, 0.6667, 0.4383], ["Ga", 0.8333, 1.0, 0.4383], ["Ga", 0.6667, 0.1667, 0.4383], ["Ga", 0.8333, 0.5, 0.4383], ["Ga", 0.0, 0.8333, 0.4383], ["Ga", 1.0, 0.3333, 0.4383], ["N", 0.0, 0.5, 0.4245], ["N", 0.1667, 0.8333, 0.4245], ["N", 0.0, 0.0, 0.4245], ["N", 0.1667, 0.3333, 0.4245], ["N", 0.3333, 0.6667, 0.4245], ["N", 0.3333, 0.1667, 0.4245], ["N", 0.5, 0.5, 0.4245], ["N", 0.6667, 0.8333, 0.4245], ["N", 0.5, 0.0, 0.4245], ["N", 0.6667, 0.3333, 0.4245], ["N", 0.8333, 0.6667, 0.4245], ["N", 0.8333, 0.1667, 0.4245], ["Ga", 0.0, 0.5, 0.3821], ["Ga", 0.1667, 0.8333, 0.3821], ["Ga", 0.0, 0.0, 0.3821], ["Ga", 0.1667, 0.3333, 0.3821], ["Ga", 0.3333, 0.6667, 0.3821], ["Ga", 0.3333, 0.1667, 0.3821], ["Ga", 0.5, 0.5, 0.3821], ["Ga", 0.6667, 0.8333, 0.3821], ["Ga", 0.5, 0.0, 0.3821], ["Ga", 0.6667, 0.3333, 0.3821], ["Ga", 0.8333, 0.6667, 0.3821], ["Ga", 0.8333, 0.1667, 0.3821], ["N", 0.1667, 0.6667, 0.3683], ["N", 0.3333, 1.0, 0.3683], ["N", 0.1667, 0.1667, 0.3683], ["N", 0.3333, 0.5, 0.3683], ["N", 0.5, 0.8333, 0.3683], ["N", 0.5, 0.3333, 0.3683], ["N", 0.6667, 0.6667, 0.3683], ["N", 0.8333, 1.0, 0.3683], ["N", 0.6667, 0.1667, 0.3683], ["N", 0.8333, 0.5, 0.3683], ["N", 0.0, 0.8333, 0.3683], ["N", 1.0, 0.3333, 0.3683], ["H", 0.3333, 1.0, 0.3462], ["H", 0.1667, 0.1667, 0.3462], ["H", 0.3333, 0.5, 0.3462], ["H", 0.5, 0.8333, 0.3462], ["H", 0.6667, 0.6667, 0.3462], ["H", 0.6667, 0.1667, 0.3462], ["H", 0.8333, 0.5, 0.3462], ["H", 0.0, 0.8333, 0.3462], ["H", 1.0, 0.3333, 0.3462], ["Ga", 0.9989, 0.4999, 0.001], ["Ga", 0.1654, 0.8344, 0.9979], ["Ga", 0.9971, 0.0022, 0.0032], ["Ga", 0.1667, 0.3359, 0.0001], ["Ga", 0.3331, 0.6695, 0.9998], ["Ga", 0.3258, 0.1659, 0.9987], ["Ga", 0.51, 0.5081, 0.9966], ["Ga", 0.6631, 0.8348, 0.0034], ["Ga", 0.4976, 0.0007, 0.9994], ["Ga", 0.6649, 0.3319, 0.0003], ["Ga", 0.8361, 0.6668, 0.0022], ["Ga", 0.8277, 0.1661, 0.0003], ["N", 0.1668, 0.6695, 0.0138], ["N", 0.3309, 0.0011, 0.0125], ["N", 0.165, 0.1705, 0.0149], ["N", 0.3383, 0.5031, 0.012], ["N", 0.4954, 0.835, 0.0149], ["N", 0.4963, 0.3346, 0.0118], ["N", 0.6703, 0.6706, 0.0146], ["N", 0.8298, 0.0014, 0.0155], ["N", 0.6614, 0.1645, 0.0148], ["N", 0.8314, 0.4969, 0.0148], ["N", 0.0028, 0.837, 0.0141], ["N", 0.9983, 0.3325, 0.0136], ["Ga", 0.1671, 0.6677, 0.0558], ["Ga", 0.3329, 0.0, 0.0553], ["Ga", 0.1673, 0.1679, 0.0565], ["Ga", 0.3348, 0.5006, 0.0551], ["Ga", 0.4986, 0.8339, 0.0566], ["Ga", 0.4991, 0.3337, 0.0549], ["Ga", 0.6667, 0.6665, 0.0565], ["Ga", 0.8328, 0.0006, 0.057], ["Ga", 0.6656, 0.166, 0.0563], ["Ga", 0.8329, 0.4988, 0.0565], ["Ga", 0.0012, 0.8338, 0.0563], ["Ga", 0.9997, 0.3329, 0.056], ["N", 0.0, 0.5, 0.07], ["N", 0.1667, 0.8333, 0.07], ["N", 0.0, 0.0, 0.07], ["N", 0.1667, 0.3333, 0.07], ["N", 0.3333, 0.6667, 0.07], ["N", 0.3333, 0.1667, 0.07], ["N", 0.5, 0.5, 0.07], ["N", 0.6667, 0.8333, 0.07], ["N", 0.5, 0.0, 0.07], ["N", 0.6667, 0.3333, 0.07], ["N", 0.8333, 0.6667, 0.07], ["N", 0.8333, 0.1667, 0.07], ["Ga", 0.0, 0.5, 0.1123], ["Ga", 0.1667, 0.8333, 0.1123], ["Ga", 0.0, 0.0, 0.1123], ["Ga", 0.1667, 0.3333, 0.1123], ["Ga", 0.3333, 0.6667, 0.1123], ["Ga", 0.3333, 0.1667, 0.1123], ["Ga", 0.5, 0.5, 0.1123], ["Ga", 0.6667, 0.8333, 0.1123], ["Ga", 0.5, 0.0, 0.1123], ["Ga", 0.6667, 0.3333, 0.1123], ["Ga", 0.8333, 0.6667, 0.1123], ["Ga", 0.8333, 0.1667, 0.1123], ["N", 0.1667, 0.6667, 0.1262], ["N", 0.3333, 1.0, 0.1262], ["N", 0.1667, 0.1667, 0.1262], ["N", 0.3333, 0.5, 0.1262], ["N", 0.5, 0.8333, 0.1262], ["N", 0.5, 0.3333, 0.1262], ["N", 0.6667, 0.6667, 0.1262], ["N", 0.8333, 1.0, 0.1262], ["N", 0.6667, 0.1667, 0.1262], ["N", 0.8333, 0.5, 0.1262], ["N", 0.0, 0.8333, 0.1262], ["N", 1.0, 0.3333, 0.1262], ["Ga", 0.1667, 0.6667, 0.1685], ["Ga", 0.3333, 1.0, 0.1685], ["Ga", 0.1667, 0.1667, 0.1685], ["Ga", 0.3333, 0.5, 0.1685], ["Ga", 0.5, 0.8333, 0.1685], ["Ga", 0.5, 0.3333, 0.1685], ["Ga", 0.6667, 0.6667, 0.1685], ["Ga", 0.8333, 1.0, 0.1685], ["Ga", 0.6667, 0.1667, 0.1685], ["Ga", 0.8333, 0.5, 0.1685], ["Ga", 0.0, 0.8333, 0.1685], ["Ga", 1.0, 0.3333, 0.1685], ["N", 0.0, 0.5, 0.1824], ["N", 0.1667, 0.8333, 0.1824], ["N", 0.0, 0.0, 0.1824], ["N", 0.1667, 0.3333, 0.1824], ["N", 0.3333, 0.6667, 0.1824], ["N", 0.3333, 0.1667, 0.1824], ["N", 0.5, 0.5, 0.1824], ["N", 0.6667, 0.8333, 0.1824], ["N", 0.5, 0.0, 0.1824], ["N", 0.6667, 0.3333, 0.1824], ["N", 0.8333, 0.6667, 0.1824], ["N", 0.8333, 0.1667, 0.1824], ["Ga", 0.0, 0.5, 0.2247], ["Ga", 0.1667, 0.8333, 0.2247], ["Ga", 0.0, 0.0, 0.2247], ["Ga", 0.1667, 0.3333, 0.2247], ["Ga", 0.3333, 0.6667, 0.2247], ["Ga", 0.3333, 0.1667, 0.2247], ["Ga", 0.5, 0.5, 0.2247], ["Ga", 0.6667, 0.8333, 0.2247], ["Ga", 0.5, 0.0, 0.2247], ["Ga", 0.6667, 0.3333, 0.2247], ["Ga", 0.8333, 0.6667, 0.2247], ["Ga", 0.8333, 0.1667, 0.2247], ["N", 0.1667, 0.6667, 0.2385], ["N", 0.3333, 1.0, 0.2385], ["N", 0.1667, 0.1667, 0.2385], ["N", 0.3333, 0.5, 0.2385], ["N", 0.5, 0.8333, 0.2385], ["N", 0.5, 0.3333, 0.2385], ["N", 0.6667, 0.6667, 0.2385], ["N", 0.8333, 1.0, 0.2385], ["N", 0.6667, 0.1667, 0.2385], ["N", 0.8333, 0.5, 0.2385], ["N", 0.0, 0.8333, 0.2385], ["N", 1.0, 0.3333, 0.2385], ["H", 0.3333, 1.0, 0.2606], ["H", 0.1667, 0.1667, 0.2606], ["H", 0.3333, 0.5, 0.2606], ["H", 0.5, 0.8333, 0.2606], ["H", 0.6667, 0.6667, 0.2606], ["H", 0.6667, 0.1667, 0.2606], ["H", 0.8333, 0.5, 0.2606], ["H", 0.0, 0.8333, 0.2606], ["H", 1.0, 0.3333, 0.2606], ["O", 0.8665, 0.654, 0.9637], ["Ti", 0.8613, 0.15, 0.8163], ["O", 0.7976, 0.0097, 0.7518], ["O", 0.6345, 0.2968, 0.6451], ["O", 0.319, 0.1459, 0.6477], ["O", 0.4526, 0.5794, 0.8519], ["O", 0.4403, 0.3135, 0.8672], ["O", 0.5794, 0.5581, 0.9593], ["O", 0.998, 0.6617, 0.8612], ["O", 0.35, 0.6824, 0.9595], ["O", 0.6546, 0.4604, 0.6958], ["O", 0.7893, 0.1403, 0.9616], ["Ti", 0.9746, 0.0739, 0.7401], ["Ti", 0.021, 0.6532, 0.9409], ["Ti", 0.2769, 0.2785, 0.8837], ["O", 0.489, 0.1645, 0.915], ["O", 0.9607, 0.3035, 0.7931], ["O", 0.9599, 0.1369, 0.9175], ["Mg", 0.6551, 0.0393, 0.7314], ["Ti", 0.3725, 0.5633, 0.7708], ["O", 0.9334, 0.4789, 0.7402], ["Ti", 0.0406, 0.6642, 0.6637], ["O", 0.1943, 0.1275, 0.9084], ["Ti", 0.631, 0.5611, 0.7785], ["O", 0.484, 0.9883, 0.9577], ["O", 0.1225, 0.6062, 0.9123], ["Ti", 0.5212, 0.0151, 0.8244], ["Ti", 0.3772, 0.6661, 0.8276], ["Mg", 0.3985, 0.4856, 0.7124], ["O", 0.6937, 0.47, 0.7541], ["Ti", 0.3575, 0.0045, 0.6729], ["O", 0.6694, 0.0014, 0.9174], ["Ti", 0.5022, 0.8193, 0.6682], ["O", 0.309, 0.6935, 0.7888], ["O", 0.6802, 0.0948, 0.8028], ["O", 0.3119, 0.4392, 0.9054], ["O", 0.2718, 0.5391, 0.7359], ["O", 0.2086, 0.7544, 0.7369], ["O", 0.7313, 0.2358, 0.7441], ["Ti", 0.6881, 0.1798, 0.6687], ["O", 0.4627, 0.4832, 0.752], ["O", 0.8724, 0.1869, 0.8521], ["O", 0.8115, 0.3209, 0.69], ["O", 0.8786, 0.6272, 0.9127], ["Mg", 0.0032, 0.3659, 0.6702], ["O", 0.1525, 0.8207, 0.9573], ["O", 0.4533, 0.6826, 0.6965], ["O", 0.2102, 0.995, 0.6952], ["O", 0.9971, 0.5005, 0.6431], ["O", 0.672, 0.865, 0.6454], ["Ti", 0.2733, 0.6707, 0.711], ["Mg", 0.6555, 0.8986, 0.7851], ["O", 0.4998, 0.9122, 0.7563], ["Ti", 0.5023, 0.836, 0.9409], ["O", 0.1811, 0.8236, 0.6466], ["O", 0.7177, 0.4273, 0.8644], ["Ti", 0.7561, 0.4007, 0.7272], ["Ti", 0.3828, 0.3663, 0.8273], ["O", 0.8037, 0.7128, 0.7886], ["O", 0.0139, 0.263, 0.7338], ["O", 0.6813, 0.0176, 0.6896], ["Ti", 0.835, 0.9791, 0.672], ["Ti", 0.113, 0.8665, 0.7239], ["O", 0.3142, 0.4745, 0.8059], ["Ti", 0.5149, 0.3407, 0.6708], ["O", 0.6412, 0.8527, 0.964], ["Ti", 0.163, 0.7172, 0.8796], ["O", 0.5173, 0.4675, 0.6464], ["Ti", 0.8149, 0.9996, 0.939], ["Mg", 0.7941, 0.6615, 0.6848], ["O", 0.5523, 0.6933, 0.7823], ["Ti", 0.5895, 0.2596, 0.8812], ["Ti", 0.1261, 0.1647, 0.9426], ["O", 0.8347, 0.1798, 0.6465], ["O", 0.2294, 0.9612, 0.7585], ["Ti", 0.4782, 0.5897, 0.8907], ["O", 0.3299, 0.2123, 0.8067], ["O", 0.3355, 0.3075, 0.6902], ["O", 0.663, 0.3043, 0.9615], ["O", 0.3672, 0.9713, 0.8032], ["O", 0.5485, 0.1181, 0.8567], ["O", 0.9797, 0.0286, 0.9642], ["O", 0.1687, 0.3353, 0.9592], ["Ti", 0.1679, 0.173, 0.6709], ["O", 0.791, 0.8324, 0.6909], ["O", 0.2368, 0.88, 0.8959], ["Ti", 0.3299, 0.8537, 0.7699], ["O", 0.5231, 0.8502, 0.8269], ["O", 0.9947, 0.0135, 0.6467], ["O", 0.5622, 0.4648, 0.8107], ["O", 0.5023, 0.9995, 0.646], ["O", 0.8787, 0.6625, 0.6471], ["O", 0.9861, 0.9075, 0.7338], ["Ti", 0.6422, 0.1706, 0.9375], ["Ti", 0.8222, 0.6089, 0.8733], ["O", 0.0735, 0.9266, 0.8146], ["O", 0.8069, 0.7412, 0.8512], ["O", 0.2667, 0.6806, 0.8523], ["O", 0.5084, 0.1576, 0.6891], ["O", 0.7973, 0.8281, 0.9283], ["O", 0.1449, 0.305, 0.6497], ["O", 0.0934, 0.1155, 0.7709], ["O", 0.0136, 0.1104, 0.6953], ["O", 0.8295, 0.9658, 0.8114], ["O", 0.3791, 0.7023, 0.6434], ["Mg", 0.2029, 0.5118, 0.9367], ["O", 0.7402, 0.2648, 0.9044], ["Ti", 0.9231, 0.3212, 0.7558], ["Ti", 0.1958, 0.0511, 0.7894], ["Ti", 0.8814, 0.8328, 0.818], ["O", 0.1326, 0.5707, 0.6873], ["O", 0.2647, 0.1335, 0.9606], ["O", 0.6353, 0.5815, 0.8989], ["Ti", 0.7328, 0.6471, 0.9354], ["Mg", 0.8276, 0.159, 0.8914], ["O", 0.3719, 0.8606, 0.6908], ["Mg", 0.292, 0.0199, 0.9273], ["O", 0.2092, 0.2886, 0.8505], ["O", 0.0269, 0.5157, 0.9616], ["O", 0.9878, 0.7067, 0.6987], ["O", 0.4715, 0.7335, 0.9071]]}, "definitions": "The barrier for holes is the channel's valence edge less the insulator's, and that for electrons is the insulator's conduction edge less the channel's. By our own rule, the glass's valence edge passes over one filled level for every 20 anions, which in oxides usually puts it 0.2 to 0.7 eV under the highest, and with nitrogen can put it further. Its conduction edge passes over up to as many empty levels that are spread over fewer than ten atoms.", "run_times": ["r²SCAN and HSE06 on the channel's crystal (4 atoms): 11 s on 16 vCPUs (Intel Xeon).", "melt, quench and vibrations of the glass with PET-MAD, 6 runs (112 atoms): 972 to 2,424 s each on 4 vCPUs (AMD EPYC, Intel Xeon).", "r²SCAN relaxation of the glass in the DFT code, 6 runs (112 atoms): 148 to 806 s each on 16 vCPUs (AMD EPYC).", "levels of the glass in the DFT code, once with HSE06 and twice with dielectric-dependent PBE0, 6 runs (112 atoms): 353 to 775 s each on 16 vCPUs (AMD EPYC, Intel Xeon).", "melt and quench of the insulator on the channel with PET-MAD, 10 runs (289 atoms): 907 to 1,509 s each on 16 vCPUs (AMD EPYC, Intel Xeon).", "r²SCAN relaxation of the stack in the DFT code, 10 runs (379 atoms): 307 to 1,224 s each on 16 vCPUs (AMD EPYC, Intel Xeon)."]}